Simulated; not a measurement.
{"formula": "ZnTe", "space_group": "F-43m", "property": "point defect", "of": {"defect": "Hf on Zn's site"}, "method": {"name": "r²SCAN+rVV10 supercell at one k-point, searched from several starting structures in PBEsol, corrected for its size, and set against HSE06's band edges, with the energies of the states that are stable or nearly so from a larger supercell of 128 atoms", "program": "VASP 6.6.1, with our DFT code for the band edges and the permittivity, and pydefect 0.10.1 for the correction", "known_error": "Twenty-nine levels of Ti to Cu, nearly all in tetrahedral semiconductors, were 0.2 eV from measured ones on average, but both in gaps of over 3.5 eV were 0.8 too high; formation energies were 0.5 eV off for Schottky and Frenkel pairs, nearly all in halides, and a like calculation of neutral oxygen vacancies was 0.8 eV off; those tests had no larger supercell and no 4d or 5d guest."}, "notes": ["Charges from +2 to −4 were calculated, in a supercell of 54 atoms whose images lie 12.9 Å apart. There, at one mean-value k-point, away from Γ, VASP relaxed 31 defect structures with PBEsol, and then, with r²SCAN+rVV10, the best at each charge that the defect held. A relaxation stops, often at its first step in the second functional, once it is predicted to gain under 4 meV more in the first or 8 meV in the second, and that gain is counted. One that runs out of steps may have up to 50 meV left. The size correction (after Kumagai and Oba) uses a static permittivity of 10.3.", "Spin–orbit coupling is left out, though it is strong in the 5d shell of Hf, so any level or spin that involves that shell is less sure.", "The remaining notes are on the crystal's structure and ground state.", "The gap in r²SCAN+rVV10 is typically 20 to 30% too narrow, by our tests.", "With spin–orbit coupling a gap in r²SCAN+rVV10 is usually too narrow, so it needn't be nearer the real one than the gap without."], "values": {"host_band_gap_eV": 2.32, "stable_charges": [2, 1, 0, -1, -2], "transition_levels": [{"charges": "+2/+1", "above_valence_band_eV": 0.98, "below_conduction_band_eV": 1.34}, {"charges": "+1/0", "above_valence_band_eV": 1.57, "below_conduction_band_eV": 0.75}, {"charges": "0/-1", "above_valence_band_eV": 2.09, "below_conduction_band_eV": 0.23}, {"charges": "-1/-2", "above_valence_band_eV": 2.16, "below_conduction_band_eV": 0.16}], "formation_energy_with_fermi_level_at_valence_band_top_eV": {"+2": 0.25, "+1": 1.23, "0": 2.8, "-1": 4.89, "-2": 7.05, "-3": 9.86, "-4": 12.6}, "formation_energy_with_fermi_level_in_mid_gap_eV": 2.39, "growth_for_these_energies": {"favours_the_defect": "most", "chemical_potentials_from_elements_at_0_K_eV": {"Hf": -0.93, "Zn": -0.06}, "in_equilibrium_with": ["solid HfTe₂ from the Materials Project", "solid Hf₅Zn₃₉ (structure by analogy)"]}, "unpaired_electrons": {"+2": 0, "+1": 1, "0": null, "-1": 1, "-2": 0}, "capture_of_a_carrier": {"charge_before": 2, "captures": "electron", "zero_phonon_line_eV": 1.34, "relaxation_energy_eV": 0.15, "mean_phonon_energy_meV": 19, "huang_rhys_factor": null, "classical_barrier_to_nonradiative_capture_eV": null, "emission_peak_if_radiative_eV": 1.19, "emission_width_at_300_K_eV": 0.21}}, "structure": {"cell": {"a": 6.082}, "sites": [["Zn", "4a", 0, 0, 0], ["Te", "4c", 0.25, 0.25, 0.25]], "relaxed_in": "r²SCAN+rVV10", "starting_structure": "a measured one from the Crystallography Open Database"}, "ground_state": {"method": "r²SCAN+rVV10", "program": "our DFT code", "energy_above_hull_meV_per_atom": 0, "magnetic_order": "none"}, "notes_on_the_results": {"notes": ["Aligned by the mean electrostatic potential, HSE06's valence-band top lies 0.26 eV below r²SCAN+rVV10's, and its conduction-band bottom 0.22 eV above r²SCAN+rVV10's, whose gap is 1.84 eV with the supercell's settings. These values leave out spin–orbit coupling, which narrows the ground state's gap by 0.28 eV. Unless it is said below, a deep level stays put while those edges move, so its depth changes by that edge's shift.", "With r²SCAN+rVV10, VASP also relaxed the states that are stable or nearly so in a larger supercell, of 128 atoms whose images lie 17.2 Å apart, and corrected them likewise. That changed their energies by 0.00 eV at +2, +0.01 eV at +1, −0.01 eV at 0, +0.02 eV at −1 and +0.05 eV at −2. The results include those changes, while the structures, the relaxation that follows a capture and any other state's energy are the first cell's. Counting from the valence-band top, the first cell alone gave (+2/+1) at 0.97 eV; (+1/0) at 1.58 eV; (0/−1) at 2.06 eV; (−1/−2) at 2.13 eV.", "At a charge of +2, it has 4 Te at 2.73 Å, where Zn had 4 Te at 2.63 Å. At a charge of +1, with one unpaired electron and 80% of the atoms' spin on one Hf, it has 4 Te at 2.77 Å, where Zn had 4 Te at 2.63 Å. At a charge of 0, with two unpaired electrons and 78% of the atoms' spin on one Hf, it has 4 Te at 2.78 Å, where Zn had 4 Te at 2.63 Å. At a charge of −1, with one unpaired electron and 78% of the atoms' spin on one Hf, it has 1 Zn at 2.65 Å and 4 Te at 2.75 to 2.86 Å, where Zn had 4 Te at 2.63 Å, and lies 0.3 Å off the site, and one Zn atom has moved 2.0 Å towards the defect's site. At a charge of −2, it has 2 Zn at 2.66 Å and 4 Te at 2.68 to 2.93 Å, where Zn had 4 Te at 2.63 Å, and lies 0.6 Å off the site, and 2 Zn atoms have moved 1.7 Å towards the defect's site.", "At a charge of +2 the defect can capture an electron from the conduction-band bottom, which frees 1.34 eV. The atoms then move, by 2.3 amu^½ Å in mass-weighted distance, and give 0.15 eV to phonons, so the emission peaks at 1.19 eV. Of that relaxation, 0.04 eV is the correction for the cell's size, mostly for the ions' polarisation beyond it. The motion and its forces are only those within the cell. By the forces that set off that motion, the phonons' mean energy is 19 meV. That makes the band 0.13 eV wide at half its height in the cold, and 0.21 eV at 300 K. The classical barrier to capture and the Huang–Rhys factor are too sensitive to the small forces that were left on the initial structure to be given. Any error in HSE06's gap passes into these energies. Stiff modes rule the phonons' mean energy, so a Huang–Rhys factor made from it would be a lower bound. This isn't the light of a transition within Hf's own d or f shells, which wasn't calculated. In our tests in GaN, this method's emission peaks were 0.15 to 0.9 eV too low.", "Where Hf has a partly filled d or f shell, its levels are less sure, since r²SCAN misplaces such a shell. The spin isn't settled, since in the first supercell, with no unpaired electrons the charge of 0 lies only about 0.07 eV higher than with two. That near the conduction-band bottom, and at so high a charge, (−1/−2) may not lie in the gap at all, given the error of the correction for the cell's size.", "Where this defect's charge is −1, −2, −3 or −4, an atom has left its site, or a carrier lies some way off, so the defect has no clear centre. The size correction's point charge is then put at whichever of several places, among the defect's parts, makes the correction largest. One point charge describes so extended a defect only roughly, so those energies and their levels are less sure.", "At a charge of −3 and −4, where it isn't stable, the last carriers may be the band's own, which only so small a cell holds near the defect. The size correction reaches 2.4 eV in the first supercell, so the energy at a charge of −4 is less sure. The level (−1/−2) lies inside r²SCAN's own conduction band, and would leave the gap if it moved with that edge to HSE06's. The charge −1 is stable by only 0.04 eV, which is within this method's error, so it may not be stable at all. Each charge's spin was chosen at a k-point that splits degenerate levels, and in PBEsol unless another came close there, so a higher one may be the true one. Only the nearest neighbours are listed, so longer bonds may be left out."]}, "run_times": {"this_property": ["Our DFT code, r²SCAN single point, 2 runs (2 atoms): 4 s (6×6×6 k-mesh) and 5 s (9×9×9 k-mesh) on 4 vCPUs (AMD EPYC).", "Our DFT code, r²SCAN single point with band energies, 3 runs (2 atoms): from 3 s (6×6×6 k-mesh, bands at 9 k-points) to 4 s (6×6×6 k-mesh, bands at 45 k-points) on 4 vCPUs (AMD EPYC), summing to 10 s.", "Our DFT code, HSE06 single point with band energies (2 atoms, 6×6×6 k-mesh, bands at 3 k-points): 14 s on 16 vCPUs (AMD EPYC).", "Our DFT code, r²SCAN DFPT Γ-point phonons, permittivity and Born charges with their ground state (2 atoms, 7×7×7 k-mesh, further k-points of its own for the field's response): 13 s on 4 vCPUs (AMD EPYC).", "pydefect, finite-size charge corrections, 37 runs: 1 to 3 s each on 4 vCPUs, summing to 84 s.", "Its runs, timed or not, include those on the perfect crystal, and any on an element, but not those behind its hull of competing phases."]}}